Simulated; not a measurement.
{"formula": "Sc4AsS2", "space_group": "Cmcm", "property": "Bader charges", "method": {"name": "r²SCAN, with Bader's analysis of the density", "program": "our DFT code", "known_error": "In our tests on over 100 crystals, our DFT code's and VASP's mean charges of an element differed by 0.01 e in the median, and by about 0.3 e at most, in perchlorates, where our DFT code's match a calculation with all the electrons."}, "notes": ["Sites are numbered by element in the order of the structure's list, and are given only where an element's atoms differ by 0.05 e or more.", "A Bader charge is not an oxidation state: in a salt it's usually smaller, and in an alloy it also counts how the atoms share the space.", "Our own script averages the atoms' charges, and gives any maximum of the density on a bond between two like atoms of a non-metal or metalloid to those atoms.", "Electrons between the atoms, as in an electride, count as an atom's unless the density has a maximum there."], "values": {"mean_charges_e": {"Sc": 1.4, "As": -2.03, "S": -1.79}, "charges_of_unlike_sites_e": {"Sc1": 1.54, "Sc2": 1.44, "Sc3": 1.31}, "mean_basin_volumes_Å3": {"Sc": 12.9, "As": 32.6, "S": 25.0}}, "structure": {"cell": {"a": 3.698, "b": 11.968, "c": 12.138}, "sites": [["Sc", "4a", 0, 0, 0], ["Sc", "4c", 0, 0.4445, 0.25], ["Sc", "8f", 0, 0.2705, 0.6216], ["As", "4c", 0, 0.1074, 0.25], ["S", "8f", 0, 0.3648, 0.0612]], "relaxed_in": "r²SCAN", "starting_structure": "a calculated one from the Open Quantum Materials Database"}, "ground_state": {"method": "r²SCAN", "program": "our DFT code", "energy_above_hull_meV_per_atom": 11, "magnetic_order": "none"}, "run_times": {"this_property": ["Our DFT code, r²SCAN single point with Bader charges (14 atoms, 324 k-points): 12 s on 16 vCPUs (AMD EPYC)."]}}